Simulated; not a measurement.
{"title": "First ligand exchange, on hydroxylated anatase TiO₂(001), with 4.7 terminal OH per nm²: Si₂Cl₆ binds at O–H and loses Cl as HCl", "sort": "first ligand exchange", "process": "Steps of this sort occur in a precursor's half-cycle of atomic layer deposition. These molecules and this surface are one of many combinations that were calculated for comparison, and need not be a working process.", "equation": "O–H* + Si₂Cl₆ → O–Si(SiCl₃)Cl₂* + HCl", "notation": "A star marks what is bound to the surface. SiCl₃ is trichlorosilyl.", "surface": "hydroxylated anatase TiO₂(001), with 4.7 terminal OH per nm²", "molecules": ["Si₂Cl₆, hexachlorodisilane (HCDS)", "HCl, hydrogen chloride"], "series": [{"series": "on several surfaces: Si₂Cl₆ binds at X–H and loses Cl as HCl", "what_changes": "the surface", "here": "hydroxylated anatase TiO₂(001), with 4.7 terminal OH per nm²"}, {"series": "on hydroxylated anatase TiO₂(001), with 4.7 terminal OH per nm²: a precursor of Si binds at O–H and loses Cl as HCl", "what_changes": "the rest of the precursor", "here": "Si₂Cl₆"}], "method": {"slab": "The slab was cut from the bulk crystal, with 4 trilayers, of which the lowest 2 are held. Split water has opened every third row of its Ti–O–Ti bridges, at places that were sought with the learned potential PET-MAD and ranked in r²SCAN+rVV10. Its back has the same ending, which is held too. The cell has r²SCAN+rVV10's own lattice constants. The spacing of the opened rows is this cell's, and the slab leaves out the real clean face's reconstruction. One OH in six gives no hydrogen bond. For this record DFT relaxed all but the 63 held atoms of the slab's 126 (Ti₃₆H₁₂O₇₈), in a periodic cell of 11.33 by 11.33 Å at 90° (1.28 nm²) that is 30 Å high.", "dft": "Plane-wave PAW DFT in our DFT code, with a cutoff of 540 eV (around which the plane waves fade out), a 2×2 mesh of k-points shifted from Γ by 0.5 and 0.5 of a step, Gaussian smearing of 0.01 eV and a dipole correction. Each gas is one molecule in a box, at the same cutoff. Structures were converged on r²SCAN+rVV10's own forces, to 0.03 eV/Å unless a doubt says otherwise, by our optimiser, in which a learned potential only chooses the next point. Each energy is then a single point with a search for lower electronic states, magnetic ones included. The values in HSE06-D3(BJ), rev-vdW-DF2, RPBE and ωB97M-V are such single points on r²SCAN+rVV10's structures, and not those methods' own minima or saddles. RPBE has no dispersion term, so can put a state that dispersion binds, as it does a large adsorbed molecule, far too high.", "search": "Paths were searched with the potential PET-MAD (PET-MAD-S 1.6, learned from r²SCAN without spin), with D3(BJ) added. From 16 choices of reacting atoms it relaxed 224 poses with the bonds half made, tried to climb from 33 of them to saddles, and drove the bonds from 20 other starts, and found 17 paths, repeats included. The choices were of these sorts: at an OH bonded to one Ti, with that group's own hydrogen; at an OH bonded to one Ti, with the proton of a neighbour, an OH bonded to one Ti. A second learned potential made 169 further searches for saddles and relaxed 200 poses of the adsorbed gas. 9 of the lowest paths were then tried in DFT. The record gives one that runs downhill from the gas if there is one, and otherwise the lowest, preferring those without side reactions. Each saddle has a negative curvature in DFT, and was followed down on both sides. A lower path, or another reaction altogether, may exist. Any barrier between the gas and the path's start wasn't searched for in DFT.", "zero_point_terms": "They are harmonic, from the vibrations of 14 atoms at and around the reacting bonds, with all the others held. Each is for r²SCAN+rVV10's own states, and needn't suit a method whose value is between others. ", "warnings": "The optimiser's points go through the program's interface for dynamics, which can warn of a trajectory's energy whenever the search jumps to an unrelated structure. A real change of electronic state at a given structure shows against its single point, and is then listed as a doubt."}, "known_errors": ["This sort of step missed our check against measurements. Against 4 measured apparent activation energies, of silanes with silica's OH and of water with Al–CH₃, with zero-point terms added, r²SCAN+rVV10 was off by 0.27 eV on average (31% of their mean size), and too low in 2. On the same structures the error was 0.26 eV (30%) in HSE06-D3(BJ), 0.28 eV (33%) in rev-vdW-DF2, 0.48 eV (56%) in RPBE. Of 5 differences over 0.3 eV between those cases, r²SCAN+rVV10 had the right sign in 3, and was off by 0.45 eV (55%) on average. One reference was measured in supercritical CO₂, and one is our slope through two measured rates. No barrier of a metal precursor, or on a nitride, was checked. As a rough test of energies, one molecule's ligand exchanges in r²SCAN+rVV10 released this share of a whole cycle's measured heat, which includes the film's condensation: 72% for Al₂O₃.", "In 97 random steps of this kind, searched with one potential, a second search with twice the tries found a path more than 0.1 eV lower, or one with no barrier, in 16, where barriers averaged 0.9 eV. Three slower ones hadn't ended, and neither search can find a mechanism that wasn't among its routes.", "On our structures, mostly of non-metals, VASP's single points repeated 133 of r²SCAN+rVV10's barriers to 0.008 eV on average (1% of their mean size), and 159 reaction energies to 0.012 eV (1%). A finer k-mesh moved such values by under 0.01 eV on average (under 1%), and by 0.17 eV at most.", "Energies are electronic ones, extrapolated to no smearing, with no zero-point, thermal or entropy terms and no spin–orbit coupling. They hold for this slab and coverage, and the slab's size wasn't varied for this case."], "doubts": ["Some of these results are doubtful; see the notes after them."], "reacting_bonds": {"site_and_mechanism": "at an OH bonded to one Ti, with the proton of a neighbour, an OH bonded to one Ti", "bonds_to_form": ["H125–Cl133", "Si127–O117"], "bonds_to_break": ["O118–H125", "Si127–Cl133"]}, "outcome": "Three saddles were found on the path. The path's largest rise is from intermediate 4 to the products apart.", "values": [{"quantity": "barrier", "definition": "The energy of saddle 3 less that of intermediate 4. It's the path's largest rise from a minimum to a later saddle. In RPBE and ωB97M-V, another of the path's saddles or minima gives a larger value, which is the one given.", "eV": {"r²SCAN+rVV10": 0.53, "HSE06-D3(BJ)": 0.55, "rev-vdW-DF2": 0.46, "RPBE": 0.71, "ωB97M-V": 0.52}, "agreement": "The slab's 4 methods with dispersion span 0.09 eV, or 17% of r²SCAN+rVV10's value.", "zero_point_term_to_add_eV": {"r²SCAN+rVV10": 0.0}}, {"quantity": "saddle's energy from the gas", "definition": "The energy of saddle 1 less that of the reactants apart. It's negative where the saddle lies below the gas's level. In RPBE, another of the path's saddles or minima gives a larger value, which is the one given.", "eV": {"r²SCAN+rVV10": -0.14, "HSE06-D3(BJ)": -0.28, "rev-vdW-DF2": -0.02, "RPBE": 1.19, "ωB97M-V": -0.2}, "agreement": "The slab's 4 methods with dispersion agree on the sign, and span 0.26 eV, or 186% of r²SCAN+rVV10's value. RPBE, without dispersion, has the opposite sign to r²SCAN+rVV10.", "zero_point_term_to_add_eV": {"r²SCAN+rVV10": 0.01}}, {"quantity": "reverse barrier, out of an earlier well", "definition": "The energy of saddle 1 less that of intermediate 4. It's the largest such rise on the way back from the path's end. In RPBE, another of the path's saddles or minima gives a larger value, which is the one given. Intermediate 4 comes before the step's own change is complete, and from the path's end back to it the largest rise is only 0.01 eV in r²SCAN+rVV10.", "eV": {"r²SCAN+rVV10": 0.56, "HSE06-D3(BJ)": 0.56, "rev-vdW-DF2": 0.47, "RPBE": 0.29, "ωB97M-V": 0.49}, "agreement": "The slab's 4 methods with dispersion span 0.09 eV, or 16% of r²SCAN+rVV10's value.", "zero_point_term_to_add_eV": {"r²SCAN+rVV10": 0.06}}, {"quantity": "largest rise", "definition": "Each method's own largest rise from one state to a later one, between the reactants and the products, among the states that it calculated. In r²SCAN+rVV10 it's from intermediate 4 to the products apart.", "eV": {"r²SCAN+rVV10": 0.6, "HSE06-D3(BJ)": 0.58, "rev-vdW-DF2": 0.46, "RPBE": 1.19, "ωB97M-V": 0.59}, "agreement": "The slab's 4 methods with dispersion span 0.14 eV, or 23% of r²SCAN+rVV10's value.", "zero_point_term_to_add_eV": {"r²SCAN+rVV10": -0.05}}, {"quantity": "adsorption energy", "definition": "The energy of the adsorbed complex less that of the reactants apart. It's negative where the gas binds, before it reacts. Only places near the reacting sites were searched.", "eV": {"r²SCAN+rVV10": -0.64, "HSE06-D3(BJ)": -0.8, "rev-vdW-DF2": -0.48, "RPBE": 0.48, "ωB97M-V": -0.71}, "agreement": "The slab's 4 methods with dispersion agree on the sign, and span 0.32 eV, or 50% of r²SCAN+rVV10's value. RPBE, without dispersion, has the opposite sign to r²SCAN+rVV10.", "zero_point_term_to_add_eV": {"r²SCAN+rVV10": 0.0}}, {"quantity": "reaction energy", "definition": "The energy of the products apart less that of the reactants apart. It's negative where the step releases energy. The surface after was relaxed from this path's end, and may not be in its lowest form.", "eV": {"r²SCAN+rVV10": -0.1, "HSE06-D3(BJ)": -0.26, "rev-vdW-DF2": -0.07, "RPBE": 0.66, "ωB97M-V": -0.12}, "agreement": "The slab's 4 methods with dispersion agree on the sign, and span 0.19 eV. RPBE, without dispersion, has the opposite sign to r²SCAN+rVV10.", "zero_point_term_to_add_eV": {"r²SCAN+rVV10": -0.09}}, {"quantity": "reaction energy to the lowest product found", "definition": "The same equation's energy, to the lowest product of a separate search over sites and conformers, which a learned potential proposed and DFT relaxed. No path to that product was calculated. This case's series take this value. Its route or site, before it relaxed: at an OH bonded to one Ti, with the proton of a neighbour, an OH bonded to one Ti. In it O118 is bonded to H122 and Ti104; O119 is bonded to Si127 and Ti108; H122 is bonded to O118; Si127 is bonded to O119, Cl132, Cl134 and Si129.", "eV": {"r²SCAN+rVV10": -0.65, "HSE06-D3(BJ)": -0.89, "rev-vdW-DF2": -0.52, "RPBE": 0.28, "ωB97M-V": -0.77}, "agreement": "The slab's 4 methods with dispersion agree on the sign, and span 0.37 eV, or 57% of r²SCAN+rVV10's value. RPBE, without dispersion, has the opposite sign to r²SCAN+rVV10."}, {"quantity": "reaction energy before anything leaves", "definition": "The energy of the path's end less that of the reactants apart.", "eV": {"r²SCAN+rVV10": -0.18, "HSE06-D3(BJ)": -0.31, "rev-vdW-DF2": -0.07, "RPBE": 1.12, "ωB97M-V": -0.19}, "agreement": "The slab's 4 methods with dispersion agree on the sign, and span 0.24 eV, or 133% of r²SCAN+rVV10's value. RPBE, without dispersion, has the opposite sign to r²SCAN+rVV10.", "zero_point_term_to_add_eV": {"r²SCAN+rVV10": -0.03}}, {"quantity": "desorption energy of what leaves", "definition": "The energy of the products apart less that of the path's end. It includes the surface's relaxation afterwards, and no barrier to it was searched for.", "eV": {"r²SCAN+rVV10": 0.08, "HSE06-D3(BJ)": 0.05, "rev-vdW-DF2": 0.0, "RPBE": -0.46, "ωB97M-V": 0.07}, "agreement": "The slab's 4 methods with dispersion span 0.08 eV. RPBE, without dispersion, has the opposite sign to r²SCAN+rVV10.", "zero_point_term_to_add_eV": {"r²SCAN+rVV10": -0.06}}], "rate_constants": {"about": "log₁₀ of rates in s⁻¹ over one saddle at one site, by harmonic transition-state theory. Each takes its method's energies, and r²SCAN+rVV10's quantum vibrations of the atoms that the zero-point terms cover, with those under 50 cm⁻¹ raised to that. The spread is that of the methods with dispersion. It isn't the whole error, since tunnelling, other paths, anharmonic motion and the other atoms' entropy are left out. None is given where a barrier is too low for the theory, or from a molecule that the method binds by under 3kT. They haven't been checked against measurements, and aren't rates of growth or etching.", "tables": [{"of": "From the gas over saddle 1. It's for a free site and an ideal gas at 1 Torr, and holds while adsorbed molecules mostly desorb again. None is given where they would mostly fill the site. In RPBE another saddle or minimum gives a larger rise, so there the step is probably slower.", "rates": [{"celsius": 100, "log10_per_second": {"r²SCAN+rVV10": 0.6, "HSE06-D3(BJ)": 2.5, "rev-vdW-DF2": -1.2, "RPBE": -13.7, "ωB97M-V": 1.3}, "spread_in_decades": 3.7}, {"celsius": 200, "log10_per_second": {"r²SCAN+rVV10": 0.4, "HSE06-D3(BJ)": 1.9, "rev-vdW-DF2": -1.0, "RPBE": -10.9, "ωB97M-V": 1.0}, "spread_in_decades": 2.9}, {"celsius": 300, "log10_per_second": {"r²SCAN+rVV10": 0.3, "HSE06-D3(BJ)": 1.5, "rev-vdW-DF2": -0.9, "RPBE": -9.0, "ωB97M-V": 0.8}, "spread_in_decades": 2.4}, {"celsius": 400, "log10_per_second": {"r²SCAN+rVV10": 0.2, "HSE06-D3(BJ)": 1.3, "rev-vdW-DF2": -0.7, "RPBE": -7.7, "ωB97M-V": 0.6}, "spread_in_decades": 2.0}]}, {"of": "From intermediate 4 over saddle 3. In RPBE another saddle or minimum gives a larger rise, so there the step is probably slower.", "rates": [{"celsius": 100, "log10_per_second": {"r²SCAN+rVV10": 5.7, "HSE06-D3(BJ)": 5.4, "rev-vdW-DF2": 6.7, "RPBE": null, "ωB97M-V": 6.1}, "spread_in_decades": 1.3}, {"celsius": 200, "log10_per_second": {"r²SCAN+rVV10": 7.3, "HSE06-D3(BJ)": 7.0, "rev-vdW-DF2": 8.0, "RPBE": null, "ωB97M-V": 7.6}, "spread_in_decades": 1.0}, {"celsius": 300, "log10_per_second": {"r²SCAN+rVV10": 8.3, "HSE06-D3(BJ)": 8.1, "rev-vdW-DF2": 8.9, "RPBE": null, "ωB97M-V": 8.6}, "spread_in_decades": 0.8}, {"celsius": 400, "log10_per_second": {"r²SCAN+rVV10": 9.0, "HSE06-D3(BJ)": 8.9, "rev-vdW-DF2": 9.6, "RPBE": null, "ωB97M-V": 9.3}, "spread_in_decades": 0.7}]}, {"of": "Backwards from intermediate 4 over saddle 1. In RPBE another saddle or minimum gives a larger rise, so there the step is probably slower.", "rates": [{"celsius": 100, "log10_per_second": {"r²SCAN+rVV10": 4.5, "HSE06-D3(BJ)": 4.4, "rev-vdW-DF2": 5.6, "RPBE": null, "ωB97M-V": 5.3}, "spread_in_decades": 1.2}, {"celsius": 200, "log10_per_second": {"r²SCAN+rVV10": 6.3, "HSE06-D3(BJ)": 6.3, "rev-vdW-DF2": 7.2, "RPBE": null, "ωB97M-V": 7.0}, "spread_in_decades": 0.9}, {"celsius": 300, "log10_per_second": {"r²SCAN+rVV10": 7.5, "HSE06-D3(BJ)": 7.5, "rev-vdW-DF2": 8.2, "RPBE": null, "ωB97M-V": 8.0}, "spread_in_decades": 0.7}, {"celsius": 400, "log10_per_second": {"r²SCAN+rVV10": 8.3, "HSE06-D3(BJ)": 8.3, "rev-vdW-DF2": 8.9, "RPBE": null, "ωB97M-V": 8.8}, "spread_in_decades": 0.6}]}]}, "notes": ["Where two minima follow each other on the path, the saddle between them wasn't located. They can differ in conformation or in bonding."], "states": {"about": "All of these are r²SCAN+rVV10's, unless a key names another method. An atom's number is its place in the cell, and a bonded neighbour is any atom within about 1.3 times the sum of the covalent radii, which at a saddle can be a mere contact. Energies count from the surface before the step, with any arriving gas far away. An imaginary wavenumber is from DFT's curvature along a direction that the optimiser's model gave, so its size is a lower limit. Stiff vibrations are the harmonic ones above 1300 cm⁻¹, of the atoms around the reacting bonds alone. A slab's gap and edges are those of the whole thin slab at its k-points, surface states and underside included, so they aren't the material's own. Those points omit Γ, so they can overstate even the slab's gap, and serve only to compare states. Where a molecule has no bound empty level, its LUMO is a state of its box. The dipole is the whole cell's, and is positive where its positive end is on top.", "in_order": [{"state": "the surface before the step", "is": "a minimum", "lengths_Å": {"O118–H125": 0.97}, "stiff_vibrations_per_cm": [2971, 3618], "bonded_neighbours_Å": {"O117": "H120 1.00, Ti107 1.77", "O118": "H125 0.97, Ti104 1.84", "H125": "O118 0.97"}, "bader_charges_e": {"O117": -1.17, "O118": -1.18, "H125": 0.62}, "gap_eV": {"r²SCAN+rVV10": 3.1, "HSE06-D3(BJ)": 4.25}, "band_edges_from_the_vacuum_eV": {"r²SCAN+rVV10": {"highest_filled": -8.0, "lowest_empty": -4.9}, "HSE06-D3(BJ)": {"highest_filled": -8.79, "lowest_empty": -4.54}}, "dipole_e_Å": 0.01}, {"state": "the arriving gas", "is": "a molecule of Si₂Cl₆", "lengths_Å": {"Si127–Cl133": 2.03}, "bonded_neighbours_Å": {"Si127": "Cl134 2.03, Cl132 2.03, Cl133 2.03, Si129 2.33", "Cl133": "Si127 2.03"}, "bader_charges_e": {"Si127": 2.27, "Cl133": -0.76}, "homo_lumo_gap_eV": {"r²SCAN+rVV10": 6.07, "HSE06-D3(BJ)": 6.81}}, {"state": "the adsorbed complex", "is": "a minimum off the path, the lowest that was found with the gas whole, which may lie at another site", "energy_eV": -0.64, "lengths_Å": {"Si127–Cl133": 2.04, "Cl131–H126": 2.73, "Cl132–H122": 2.74}, "stiff_vibrations_per_cm": [2976, 3031], "bonded_neighbours_Å": {"H122": "O119 0.97", "H126": "O123 0.97", "Si127": "Cl133 2.04, Cl134 2.04, Cl132 2.04, Si129 2.35", "Cl131": "Si129 2.05", "Cl132": "Si127 2.04", "Cl133": "Si127 2.04"}, "bader_charges_e": {"H122": 0.61, "H126": 0.61, "Si127": 2.27, "Cl131": -0.75, "Cl132": -0.76, "Cl133": -0.76, "sum over the atoms from the gas": 0.02}, "gap_eV": {"r²SCAN+rVV10": 3.1, "HSE06-D3(BJ)": 4.07}, "dipole_e_Å": 0.05}, {"state": "the path's start", "is": "a minimum", "energy_eV": -0.43, "lengths_Å": {"H125–Cl133": 3.77, "Si127–O117": 3.31, "O118–H125": 0.97, "Si127–Cl133": 2.03}}, {"state": "saddle 1", "is": "a saddle", "energy_eV": -0.14, "lengths_Å": {"H125–Cl133": 4.07, "Si127–O117": 2.2, "O118–H125": 0.97, "Si127–Cl133": 2.06}, "angles_deg": {"O118–H125–Cl133": 134, "Si127–Cl133–H125": 65, "Cl133–Si127–O117": 83}, "imaginary_wavenumber_per_cm": 101, "stiff_vibrations_per_cm": [3069, 3612], "bonded_neighbours_Å": {"O117": "H120 1.00, Ti107 1.85, Si127 2.20", "O118": "H125 0.97, Ti104 1.86", "H125": "O118 0.97", "Si127": "Cl133 2.06, Cl132 2.07, Cl134 2.10, O117 2.20, Si129 2.34", "Cl133": "Si127 2.06"}, "bader_charges_e": {"O117": -1.25, "O118": -1.19, "H125": 0.61, "Si127": 2.44, "Cl133": -0.75}, "gap_eV": {"r²SCAN+rVV10": 1.46, "HSE06-D3(BJ)": 2.3}, "dipole_e_Å": -0.7}, {"state": "intermediate 1", "is": "a minimum", "energy_eV": -0.18, "lengths_Å": {"H125–Cl133": 4.15, "Si127–O117": 1.9, "O118–H125": 0.98, "Si127–Cl133": 2.09}}, {"state": "intermediate 2", "is": "a minimum", "energy_eV": -0.47, "lengths_Å": {"H125–Cl133": 5.35, "Si127–O117": 1.72, "O118–H125": 0.98, "Si127–Cl133": 2.4}}, {"state": "saddle 2", "is": "a saddle", "energy_eV": -0.28, "lengths_Å": {"H125–Cl133": 5.74, "Si127–O117": 1.7, "O118–H125": 0.96, "Si127–Cl133": 3.03}, "angles_deg": {"O118–H125–Cl133": 95, "Si127–Cl133–H125": 36, "Cl133–Si127–O117": 69}, "imaginary_wavenumber_per_cm": 226, "stiff_vibrations_per_cm": [3253, 3792], "bonded_neighbours_Å": {"O117": "H120 0.99, Si127 1.70, Ti107 2.04", "O118": "H125 0.96, Ti104 1.84", "H125": "O118 0.96", "Si127": "O117 1.70, Cl132 2.03, Cl134 2.06, Si129 2.35", "Cl133": "none"}, "bader_charges_e": {"O117": -1.46, "O118": -1.17, "H125": 0.62, "Si127": 2.21, "Cl133": -0.69}, "gap_eV": {"r²SCAN+rVV10": 2.09, "HSE06-D3(BJ)": 2.98}, "dipole_e_Å": -0.38}, {"state": "intermediate 3", "is": "a minimum", "energy_eV": -0.37, "lengths_Å": {"H125–Cl133": 5.32, "Si127–O117": 1.67, "O118–H125": 0.97, "Si127–Cl133": 3.39}}, {"state": "intermediate 4", "is": "a minimum", "energy_eV": -0.7, "lengths_Å": {"H125–Cl133": 2.06, "Si127–O117": 1.63, "O118–H125": 1.0, "Si127–Cl133": 3.13}, "stiff_vibrations_per_cm": [1510, 3156], "bonded_neighbours_Å": {"O117": "Si127 1.63, Ti107 1.83", "O118": "H125 1.00, Ti104 1.80", "H125": "O118 1.00", "Si127": "O117 1.63, Cl134 2.04, Cl132 2.08, Si129 2.35", "Cl133": "H120 1.67"}, "bader_charges_e": {"O117": -1.42, "O118": -1.18, "H125": 0.63, "Si127": 2.39, "Cl133": -0.63}, "gap_eV": {"r²SCAN+rVV10": 1.94, "HSE06-D3(BJ)": 2.84}, "dipole_e_Å": -0.49, "other_bonds_since_the_reactants": "O115–H120 and H120–Cl133 formed, and O117–H120 parted"}, {"state": "saddle 3", "is": "a saddle", "energy_eV": -0.17, "lengths_Å": {"H125–Cl133": 1.34, "Si127–O117": 1.63, "O118–H125": 1.67, "Si127–Cl133": 3.32}, "angles_deg": {"O118–H125–Cl133": 166, "Si127–Cl133–H125": 88, "Cl133–Si127–O117": 68}, "imaginary_wavenumber_per_cm": 54, "stiff_vibrations_per_cm": [2173, 3371], "bonded_neighbours_Å": {"O117": "Si127 1.63, Ti107 1.87", "O118": "Ti104 1.70", "H125": "Cl133 1.34", "Si127": "O117 1.63, Cl134 2.04, Cl132 2.06, Si129 2.36", "Cl133": "H125 1.34"}, "bader_charges_e": {"O117": -1.45, "O118": -1.06, "H125": 0.41, "Si127": 2.4, "Cl133": -0.43}, "gap_eV": {"r²SCAN+rVV10": 2.49, "HSE06-D3(BJ)": 3.39}, "dipole_e_Å": -0.41, "other_bonds_since_the_reactants": "O115–H120 formed, and O117–H120 parted"}, {"state": "the path's end", "is": "a minimum", "energy_eV": -0.18, "lengths_Å": {"H125–Cl133": 1.32, "Si127–O117": 1.64, "O118–H125": 1.73, "Si127–Cl133": 3.33}, "stiff_vibrations_per_cm": [2358, 3025], "bonded_neighbours_Å": {"O117": "Si127 1.64, Ti107 1.90", "O118": "Ti104 1.70", "H125": "Cl133 1.32", "Si127": "O117 1.64, Cl134 2.04, Cl132 2.06, Si129 2.36", "Cl133": "H125 1.32"}, "bader_charges_e": {"O117": -1.46, "O118": -1.06, "H125": 0.39, "Si127": 2.36, "Cl133": -0.41}, "gap_eV": {"r²SCAN+rVV10": 2.41, "HSE06-D3(BJ)": 3.34}, "dipole_e_Å": -0.46, "other_bonds_since_the_reactants": "O115–H120 formed, and O117–H120 parted"}, {"state": "the surface after the step", "is": "a minimum", "lengths_Å": {"Si127–O117": 1.64}, "stiff_vibrations_per_cm": [2791], "bonded_neighbours_Å": {"O117": "Si127 1.64, Ti107 1.90", "O118": "Ti104 1.68", "Si127": "O117 1.64, Cl134 2.03, Cl132 2.04, Si129 2.33"}, "bader_charges_e": {"O117": -1.46, "O118": -1.03, "Si127": 2.39}, "gap_eV": {"r²SCAN+rVV10": 2.66, "HSE06-D3(BJ)": 3.56}, "band_edges_from_the_vacuum_eV": {"r²SCAN+rVV10": {"highest_filled": -7.86, "lowest_empty": -5.2}, "HSE06-D3(BJ)": {"highest_filled": -8.4, "lowest_empty": -4.84}}, "dipole_e_Å": -0.21, "other_bonds_since_the_reactants": "O115–H120 formed, and O117–H120 parted"}, {"state": "the leaving gas", "is": "a molecule of HCl", "lengths_Å": {"H125–Cl133": 1.28}, "stiff_vibrations_per_cm": [2968], "bonded_neighbours_Å": {"H125": "Cl133 1.28", "Cl133": "H125 1.28"}, "bader_charges_e": {"H125": 0.29, "Cl133": -0.29}, "homo_lumo_gap_eV": {"r²SCAN+rVV10": 7.77, "HSE06-D3(BJ)": 8.29}}]}, "structures": {"about": "Positions in Å of the reacting groups and the atoms that hold them, with the vacuum along +z. The slab is periodic in its plane, so two bonded atoms may be printed a cell apart. The minima and saddles are r²SCAN+rVV10's.", "the path's start": "Ti104 7.55 1.37 15.49; Ti107 3.78 1.45 15.52; O117 3.90 2.49 16.94; O118 7.55 2.42 17.02; H120 3.79 3.48 17.01; H125 6.90 2.16 17.69; Si127 3.98 1.08 19.93; Cl128 5.80 0.56 22.95; Si129 4.04 0.10 22.04; Cl130 2.49 0.80 23.15; Cl131 3.88 -1.92 21.84; Cl132 2.22 0.58 19.05; Cl133 4.18 3.09 20.12; Cl134 5.57 0.32 18.88", "saddle 1": "Ti104 7.55 1.40 15.50; Ti107 3.78 1.46 15.55; O117 3.88 2.35 17.17; O118 7.70 2.43 17.03; H120 3.81 3.35 17.15; H125 7.15 2.11 17.77; Si127 3.79 1.57 19.23; Cl128 5.41 1.27 22.45; Si129 3.75 0.70 21.40; Cl130 2.09 1.36 22.41; Cl131 3.69 -1.35 21.34; Cl132 2.00 0.76 18.59; Cl133 3.89 3.58 19.71; Cl134 5.58 0.62 18.66", "saddle 2": "Ti104 7.56 1.48 15.55; Ti107 3.78 1.45 15.44; O117 3.95 2.07 17.38; O118 7.54 2.47 17.09; H120 3.58 2.97 17.53; H125 7.50 2.05 17.96; Si127 3.97 1.24 18.85; Cl128 5.44 4.32 19.74; Si129 4.71 2.62 20.60; Cl130 3.37 2.98 22.07; Cl131 6.30 1.67 21.47; Cl132 2.28 0.14 19.10; Cl133 2.06 3.59 18.94; Cl134 5.49 -0.12 18.56", "saddle 3": "Ti104 7.52 1.41 15.60; Ti107 3.74 1.41 15.53; O117 3.60 2.08 17.28; O118 7.64 2.46 16.93; H120 3.65 4.00 17.28; H125 6.53 2.99 18.06; Si127 3.50 1.26 18.69; Cl128 4.34 2.65 21.96; Si129 2.90 2.60 20.53; Cl130 2.45 4.50 19.91; Cl131 1.20 1.84 21.38; Cl132 1.99 -0.13 18.56; Cl133 5.73 3.71 18.86; Cl134 5.22 0.21 19.03", "the path's end": "Ti104 7.54 1.39 15.59; Ti107 3.76 1.42 15.52; O117 3.69 2.19 17.26; O118 7.75 2.44 16.91; H120 3.55 3.84 17.12; H125 6.74 2.88 18.24; Si127 3.52 1.39 18.68; Cl128 4.30 2.51 22.05; Si129 2.98 2.76 20.53; Cl130 2.86 4.73 20.01; Cl131 1.13 2.23 21.21; Cl132 1.90 0.13 18.53; Cl133 6.02 3.54 19.14; Cl134 5.14 0.20 19.02"}, "notes_on_the_results": {"doubts": ["By intermediate 4, O117–H120 parted too. The equation doesn't show that, and the energies include it.", "At saddle 3 none of the step's own bonds is clearly forming or breaking: each is either well beyond a bond's length or little changed by the unstable mode, in which H120 moves most. So it's either a very loose saddle or that of another motion on the way, such as a group's turning. Values that rest on it are this path's, and a better path may lie lower.", "This path's product lies 0.6 eV above the lowest that was found in r²SCAN+rVV10, so the rise to it is this path's alone, and the step's may be far lower."]}, "run_times": ["search for the step's paths with the learned potential PET-MAD and D3(BJ) (134 atoms): 10,033 s on 16 vCPUs (AMD EPYC).", "first guesses at the step's saddles with the learned potential PET-MAD and D3(BJ) (134 atoms): 436 s on 16 vCPUs (Intel Xeon).", "searches for saddles and their ends with a learned potential, and not DFT, 3 runs (134 atoms): 36 to 638 s each on one shared H100.", "turning groups about their bonds, with no energies: 3 s on 4 vCPUs (Intel Xeon).", "relaxations with a learned potential, and not DFT, 2 runs (132 to 134 atoms): 35 to 48 s each on one shared H100.", "checks of the proposed structures with the learned potential PET-MAD and D3(BJ), 2 runs (134 atoms): 60 to 609 s each on 8 vCPUs (AMD EPYC, Intel Xeon).", "r²SCAN+rVV10 relaxation in our DFT code, with the learned potential PET-MAD choosing the steps, 11 runs (126 to 134 atoms): 88 to 390 s each on 16 vCPUs (AMD EPYC, Intel Xeon).", "r²SCAN+rVV10 single point in our DFT code, with a search for lower electronic states, 20 runs (126 to 134 atoms): 220 to 1,130 s each on 16 vCPUs (AMD EPYC, AMD EPYC 9755, Intel Xeon).", "r²SCAN+rVV10 relaxation of a molecule in our DFT code, with the learned potential PET-MAD choosing the steps, 2 runs (2 to 8 atoms): 15 to 18 s each on 8 vCPUs (AMD EPYC).", "r²SCAN+rVV10 single point of a molecule in our DFT code, with a search for lower electronic states, 2 runs (2 to 8 atoms): 25 to 41 s each on 8 vCPUs (AMD EPYC, AMD EPYC 9845).", "r²SCAN+rVV10 search for saddles and their ends in our DFT code, with the learned potential PET-MAD choosing the steps (134 atoms): 26,686 s on 16 vCPUs (Intel Xeon).", "search for the lowest product with the learned potential PET-MAD and D3(BJ) (134 atoms): 697 s on 16 vCPUs (AMD EPYC).", "rev-vdW-DF2 single point in our DFT code, with a search for lower electronic states, 2 runs (126 to 132 atoms): 188 to 253 s each on 16 vCPUs (AMD EPYC, AMD EPYC 9755).", "RPBE single point in our DFT code, with a search for lower electronic states, 2 runs (126 to 132 atoms): 149 to 176 s each on 16 vCPUs (AMD EPYC).", "HSE06-D3(BJ) single point in our DFT code, with a search for lower electronic states (132 atoms): 35 s on one H100.", "ωB97M-V single point in our DFT code, with a search for lower electronic states, 2 runs (126 to 132 atoms): 94 to 108 s each on one H100.", "rev-vdW-DF2 single point of a molecule in our DFT code, with a search for lower electronic states, 2 runs (2 to 8 atoms): 14 to 36 s each on 8 vCPUs (AMD EPYC 9755, Intel Xeon).", "RPBE single point of a molecule in our DFT code, with a search for lower electronic states, 2 runs (2 to 8 atoms): 9 to 17 s each on 8 vCPUs (AMD EPYC 9755, Intel Xeon).", "HSE06-D3(BJ) single point of a molecule in our DFT code, with a search for lower electronic states (8 atoms): 10 s on one H200.", "ωB97M-V single point of a molecule in our DFT code, with a search for lower electronic states (8 atoms): 16 s on one H200.", "HSE06-D3(BJ) single point of a molecule in our DFT code, with a search for lower electronic states (2 atoms): 17 s on 8 vCPUs (AMD EPYC 9755).", "ωB97M-V single point of a molecule in our DFT code, with a search for lower electronic states (2 atoms): 74 s on 8 vCPUs (AMD EPYC 9755).", "HSE06-D3(BJ) single point in our DFT code, with a search for lower electronic states (126 atoms): 33 s on one H200.", "rev-vdW-DF2 single points on 7 structures in our DFT code, with a search for lower electronic states (134 atoms): 1,191 s on 16 vCPUs (Intel Xeon).", "RPBE single points on 7 structures in our DFT code, with a search for lower electronic states (134 atoms): 3,406 s on 16 vCPUs (Intel Xeon).", "HSE06-D3(BJ) single points on 7 structures in our DFT code, with a search for lower electronic states (134 atoms): 243 s on one H100.", "ωB97M-V single points on 7 structures in our DFT code, with a search for lower electronic states (134 atoms): 817 s on one H100.", "r²SCAN+rVV10 force constants by finite differences in our DFT code, 8 runs (126 to 134 atoms): 897 to 3,690 s each on 16 vCPUs (AMD EPYC, Intel Xeon).", "r²SCAN+rVV10 force constants by finite differences in our DFT code, 2 runs (2 to 8 atoms): 44 to 246 s each on 8 vCPUs (AMD EPYC 9755, Intel Xeon)."]}